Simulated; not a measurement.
{"formula": "NiRu2Ir9", "space_group": "P4/mmm", "property": "Mössbauer parameters", "of": {"nucleus": "193Ir"}, "method": {"name": "r²SCAN", "program": "our DFT code", "known_error": "In our tests its isomer shifts missed 7 measured ones by 0.12 mm/s on average, of a range of 2.5, but none was in an alloy."}, "notes": ["The parameters are for atoms at rest. They are calculated with harder PAW data than usual. Velocities are for the γ ray of 73 keV. The splitting has the sign of eQVzz, for the ground level's tabulated quadrupole moment Q of +751 mb (Stone, IAEA, INDC(NDS)-0833, 2021). A site's number counts its element's sites in the structure's order.", "The hyperfine field rests on the calculated magnetic order, leaves out its orbital and dipolar parts, which can be as large, and isn't given as a value. It has hardly been tested at this nucleus, and may be several times off.", "The isomer shift is against Ir metal, from the density at the nucleus by a straight line that is fitted to the measured shifts of 7 sites. So few sites make the known error itself unsure, and five of them are complex ions, which we calculated in salts of our own choice. We have compared this nucleus's splitting with measurement in only one oxide, where they agreed.", "Spin–orbit coupling is left out, which can move the gradients at and beside Ir. In our tests it moved some heavy elements' by next to nothing, and Bi's in Bi₂Se₃ by over half.", "The gradients are those of the magnetic state, whose order, uneven filling of the orbitals or slight distortion can give a site a gradient or an asymmetry that the structure's symmetry forbids.", "In our repeats, our DFT code's and VASP's largest splittings of this nucleus differed by over a quarter in 8 of 34 crystals.", "Where the asymmetry is near 1, the signs and Vzz's axis say little."], "caution": "Some of these results are doubtful; see the notes after them.", "values": {"sites": {"Ir1": {"isomer_shift_mm_per_s": 0.21, "contact_hyperfine_field_T": null}, "Ir2": {"isomer_shift_mm_per_s": 0.39, "contact_hyperfine_field_T": null}, "Ir3": {"isomer_shift_mm_per_s": 0.48, "contact_hyperfine_field_T": null}, "Ir4": {"isomer_shift_mm_per_s": 0.41, "contact_hyperfine_field_T": null}}, "mean_isomer_shift_mm_per_s": 0.4}, "structure": {"cell": {"a": 3.809, "c": 11.442}, "sites": [["Ni", "1a", 0, 0, 0], ["Ru", "2g", 0, 0, 0.3275], ["Ir", "1c", 0.5, 0.5, 0], ["Ir", "2e", 0, 0.5, 0.5], ["Ir", "2h", 0.5, 0.5, 0.3341], ["Ir", "4i", 0, 0.5, 0.166]], "relaxed_in": "r²SCAN", "starting_structure": "a calculated one from the Alexandria database"}, "ground_state": {"method": "r²SCAN", "program": "our DFT code", "energy_above_hull_meV_per_atom": 14, "magnetic_order": "ferromagnetic", "kind_of_order_is_decided_in_this_method": false}, "notes_on_the_results": {"notes": ["At Ir1 the calculation gives a contact hyperfine field of −11.5 T, counted as positive along the crystal's net spin moment.", "At Ir2 the asymmetry is so near 1 that the quadrupole splitting and Vzz have no sign.", "At Ir2 the calculation gives a contact hyperfine field of +0.6 T, counted as positive along the crystal's net spin moment.", "At Ir3, a coarser mesh of k-points changes the quadrupole splitting by 0.02 mm/s.", "So its gradient, in 10²¹ V/m², isn't given as a value: Vzz = −0.40 along c and η = 0.", "At Ir3 the calculation gives a contact hyperfine field of −0.5 T, counted as positive along the crystal's net spin moment.", "At Ir4 the calculation gives a contact hyperfine field of −3.0 T, counted as positive along the crystal's net spin moment.", "By Löwdin's projections, Ir1's d orbitals hold 7.90 electrons, and dxy + dx²−y² − (dxz + dyz)/2 − dz² is +0.05, with z along the axis of Vzz; Ir2's d orbitals hold 7.84 electrons, and dxy + dx²−y² − (dxz + dyz)/2 − dz² is −0.03, with z along the axis of Vzz; Ir4's d orbitals hold 7.86 electrons, and dxy + dx²−y² − (dxz + dyz)/2 − dz² is +0.02, with z along the axis of Vzz. These counts move charge from anions to cations, so they compare only between sites with like neighbours, and to about 0.03 electron. A positive imbalance makes Vzz more positive, but uneven p orbitals, which aren't counted, often outweigh it.", "The remaining notes are on the crystal's structure and ground state.", "The magnetic order is undecided, since the lowest states are too close to rank with confidence. DFT often gives a metal weak moments that the real one lacks, so this one's may not be real."]}, "run_times": {"this_property": ["Our DFT code, r²SCAN single point with electric field gradients, 2 runs (12 atoms, spin-polarised, 800 eV cutoff): 89 s (486 k-points) and 2.9 min (1,152 k-points) on 16 vCPUs (AMD EPYC).", "Our DFT code, r²SCAN single point (12 atoms, 486 k-points, spin-polarised): 60 s on 16 vCPUs (Intel Xeon).", "Together these used 86 vCPU-minutes."]}}